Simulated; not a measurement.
{"material": "amorphous SiO₂/largely crystalline HfO₂ with an oxide layer of 50% Hg and 50% Zr", "family": "dipole layers between amorphous silica and largely crystalline hafnia", "design": {"dopant": "Zr", "codopant": "Hg", "share": 50}, "added_cations_1e14_per_cm2": {"Hg": 3.63, "Zr": 3.63}, "method": "Learned potentials made this structure. NEP89 quenched the two films, and PET-MAD relaxed them, and then, with every mass set to 25 u, melted the middle of the stack at 5000 K, held it at 3200 K for 4.5 ps, cooled it to 1400 K in 9 ps and then to 100 K, and relaxed it. r²SCAN at 500 eV (PAW, Γ point, dipole correction) then relaxed it for up to 12 steps, towards 0.12 eV/Å. Atoms tagged 0 stayed where the potentials put them, and those tagged 2 moved as one body. The undoped stacks' and crystalline oxides' values were calculated beforehand in the DFT code, with the same PAW files. A threshold shift is the vacuum step of a blank, which is the same stack with a layer of HfO₂, less this stack's.", "check_against_measurements": "This method missed its check: for six elements, differences between mean shifts were 0.32 V off, where 0.25 was allowed and predicting no change gives 0.44. That supports a large change's direction, and not its size. The other quantities are unchecked. No measured shift was compared for Hg. No measured shift was compared for Zr.", "limits": "There is no silicon channel, gate metal or fixed charge, and the layer was put at the interface by hand. The potentials have no explicit long-range electrostatics. PET-MAD's energies favour large dipoles more than r²SCAN's do, so it probably exaggerates differences between layers. The slab's free faces can set its gap. The melt's height is fixed by an assumed volume for each oxide, which the added thickness mostly repeats.", "note": "This is one small glass. Its step scatters from glass to glass by 0.6 to 1.2 V, depending on the layer, so only the mean of many is a prediction. A state's shares are as the DFT code divides it among the atoms, and another division would give other shares.", "zero_of_the_shifts": "The blank only adds HfO₂ to HfO₂, which should shift nothing, yet its vacuum step lies 0.26 ± 0.05 V from that of the stack with no layer, for an unknown cause. So the zero of these shifts is unsure by about that much, and those from the blank were mostly more negative than the measured ones.", "r2SCAN": {"vacuum_step_hafnia_less_silica_eV": -1.159, "slab_gap_eV": 2.763, "highest_filled_state_shares": {"O": 0.95, "Si": 0.0, "Hf": 0.04, "Hg": 0.01, "Zr": 0.0}, "lowest_empty_state_shares": {"O": 0.49, "Si": 0.02, "Hf": 0.01, "Hg": 0.45, "Zr": 0.02}, "threshold_shift_V": -0.206, "largest_force_left_eV_per_angstrom": 1.052, "dopants": {"Hg": {"effective_coordination_number": 2.3, "oxygen_bond_angstrom": 2.053, "share_of_its_oxygens_on_Si": 0.5, "share_of_its_oxygens_on_Hf": 0.5}, "Zr": {"effective_coordination_number": 5.52, "oxygen_bond_angstrom": 2.093, "share_of_its_oxygens_on_Si": 0.33, "share_of_its_oxygens_on_Hf": 0.67}}, "Si_O_Si_bridges": 43, "oxygens_on_one_Si": 10, "O_O_bonds": 0}, "structure_from_the_learned_potentials": {"cell_angstrom": [10.5, 10.5, 29.0], "elements": "O O O O O Si Si O Si Si Si Si O O O O O O Si O O O Si O Si Si O Si Si O O O O O O Si O O O O Si O O O O Si Si Si O O O Si Si Si O O O O O O O Si O O O Si O O Si Si O O Hf O O O Hf Hf O O O O Hf O O Hf O O Hf O Hf O O O Hf O O O O O Hf Hf O O O O O O O Hf O O O O O O O Hf Hf Hf Hf O O O O O Hf O O Hf Hf O O Hf Hf O O Hf Hf O Hf Hf O O O O Hg O O Zr O O O O Hg O Zr O Hg Hg O Zr Zr O", "tags": "00011101110100101100001110110011101000110001010010101100001001111000111112211211212111211122221112222112222221121112112221112222221211211211122111111111111111111111", "positions_angstrom": [[0.65, 7.372, 8.62], [7.923, 1.244, 8.849], [8.606, 9.774, 5.836], [3.159, 3.722, 12.926], [0.77, 9.13, 10.399], [7.849, 6.774, 10.025], [7.054, 9.508, 6.278], [6.562, 7.216, 10.884], [8.524, 2.698, 9.158], [5.614, 6.268, 11.83], [3.577, 5.791, 7.211], [0.884, 1.119, 13.199], [9.646, 9.429, 8.143], [1.666, 3.479, 5.284], [8.966, 7.941, 10.125], [0.365, 2.667, 7.382], [0.409, 6.488, 13.594], [4.387, 5.788, 10.87], [6.63, 6.561, 7.014], [2.725, 1.775, 6.905], [2.504, 6.864, 6.612], [7.392, 6.573, 8.458], [3.052, 2.437, 12.007], [2.495, 1.267, 13.007], [7.788, 4.259, 11.623], [6.426, 0.661, 8.586], [5.604, 0.306, 9.884], [1.84, 6.641, 12.793], [10.016, 9.482, 6.575], [9.395, 3.806, 5.511], [10.046, 2.389, 9.702], [8.526, 5.498, 10.795], [5.323, 9.983, 12.391], [0.58, 0.2, 6.392], [8.419, 3.518, 12.898], [1.262, 1.297, 7.395], [8.175, 3.65, 7.824], [7.003, 2.709, 5.585], [7.626, 3.201, 10.399], [1.837, 5.898, 11.291], [0.353, 3.848, 6.235], [1.536, 0.612, 8.824], [5.041, 6.431, 7.302], [4.489, 1.898, 11.5], [3.737, 4.37, 6.465], [2.294, 8.832, 10.907], [5.783, 1.675, 5.894], [3.136, 2.977, 5.9], [2.937, 6.134, 13.843], [4.432, 2.27, 5.167], [0.35, 0.847, 11.642], [7.929, 3.869, 6.237], [2.999, 6.165, 10.148], [0.855, 1.539, 10.216], [6.676, 9.743, 7.851], [6.801, 7.912, 6.109], [5.627, 1.62, 7.528], [6.175, 0.134, 5.452], [2.132, 8.213, 12.401], [0.434, 5.36, 6.852], [0.163, 8.031, 6.159], [10.247, 8.499, 9.336], [2.056, 2.537, 10.693], [6.384, 4.868, 12.135], [0.349, 2.521, 13.821], [0.928, 6.899, 7.065], [2.892, 5.455, 8.642], [7.207, 5.324, 6.127], [4.664, 0.312, 11.184], [0.116, 5.968, 15.169], [3.022, 7.779, 9.912], [9.334, 4.959, 15.124], [10.317, 2.654, 18.541], [1.561, 0.124, 21.82], [10.305, 8.229, 23.83], [6.798, 6.537, 20.146], [4.576, 6.741, 15.039], [3.308, 1.541, 22.304], [10.296, 1.29, 20.154], [8.672, 3.806, 18.225], [6.81, 0.171, 23.775], [1.6, 6.764, 18.275], [10.306, 6.789, 22.307], [7.356, 3.037, 16.18], [1.064, 9.527, 17.554], [8.623, 5.196, 19.721], [5.057, 7.904, 22.017], [8.475, 9.08, 17.791], [1.449, 10.349, 19.634], [5.105, 1.28, 18.162], [5.058, 9.377, 23.405], [8.569, 5.375, 21.821], [3.308, 0.172, 23.777], [8.554, 7.901, 22.019], [3.354, 2.603, 18.477], [3.366, 1.292, 20.143], [1.313, 4.972, 15.605], [6.804, 8.23, 23.833], [5.057, 2.655, 22.013], [6.809, 5.42, 23.776], [5.058, 4.127, 23.404], [1.578, 5.244, 19.697], [0.724, 0.034, 14.404], [10.31, 5.42, 23.78], [3.308, 5.422, 23.778], [3.308, 8.231, 23.831], [8.569, 0.124, 21.821], [1.56, 5.374, 21.821], [10.31, 0.169, 23.778], [10.314, 7.769, 18.116], [5.153, 9.001, 18.101], [8.558, 2.652, 22.018], [3.331, 6.53, 20.177], [10.321, 6.556, 20.117], [8.57, 6.585, 18.23], [1.557, 7.902, 22.02], [6.872, 9.233, 19.854], [3.454, 7.738, 18.227], [3.306, 6.792, 22.306], [6.805, 6.791, 22.307], [1.558, 9.377, 23.406], [5.026, 6.449, 18.258], [4.405, 4.836, 15.553], [3.321, 3.999, 19.977], [5.062, 0.128, 21.82], [10.31, 2.98, 23.828], [8.558, 9.376, 23.406], [6.806, 2.981, 23.829], [1.561, 2.652, 22.016], [1.56, 4.126, 23.405], [8.52, 10.39, 19.689], [3.31, 2.98, 23.83], [3.154, 9.285, 19.58], [5.058, 5.091, 19.732], [6.807, 1.542, 22.305], [10.355, 4.049, 20.058], [10.246, 9.217, 19.743], [8.561, 4.126, 23.405], [5.072, 10.415, 19.61], [6.788, 1.284, 20.155], [6.847, 2.615, 18.363], [10.309, 1.539, 22.304], [5.059, 5.377, 21.819], [6.841, 4.009, 19.89], [8.335, 0.941, 14.503], [2.774, 2.19, 16.114], [6.988, 5.072, 16.171], [8.492, 1.264, 18.246], [5.055, 3.744, 18.133], [1.31, 0.735, 16.252], [10.297, 2.007, 16.44], [1.566, 3.806, 18.217], [10.342, 7.209, 16.15], [1.608, 1.332, 18.296], [6.882, 0.176, 13.354], [3.206, 10.158, 10.877], [6.75, 7.712, 18.35], [3.478, 7.82, 16.242], [8.442, 10.229, 16.131], [8.955, 8.434, 13.389], [5.356, 7.038, 13.202], [9.065, 3.006, 14.751], [2.806, 3.942, 14.893], [6.408, 7.053, 16.144]]}, "structure_after_r2SCAN": {"cell_angstrom": [10.5, 10.5, 29.0], "elements": "O O O O O Si Si O Si Si Si Si O O O O O O Si O O O Si O Si Si O Si Si O O O O O O Si O O O O Si O O O O Si Si Si O O O Si Si Si O O O O O O O Si O O O Si O O Si Si O O Hf O O O Hf Hf O O O O Hf O O Hf O O Hf O Hf O O O Hf O O O O O Hf Hf O O O O O O O Hf O O O O O O O Hf Hf Hf Hf O O O O O Hf O O Hf Hf O O Hf Hf O O Hf Hf O Hf Hf O O O O Hg O O Zr O O O O Hg O Zr O Hg Hg O Zr Zr O", "tags": "00011101110100101100001110110011101000110001010010101100001001111000111112211211212111211122221112222112222221121112112221112222221211211211122111111111111111111111", "positions_angstrom": [[0.65, 7.372, 8.62], [7.923, 1.244, 8.849], [8.606, 9.774, 5.836], [3.205, 3.948, 12.674], [0.771, 9.156, 10.361], [7.843, 6.801, 10.011], [7.054, 9.508, 6.278], [6.557, 7.234, 10.882], [8.457, 2.724, 9.136], [5.578, 6.267, 11.755], [3.577, 5.791, 7.211], [0.958, 1.425, 12.884], [9.646, 9.429, 8.143], [1.666, 3.479, 5.284], [8.967, 7.952, 10.135], [0.365, 2.667, 7.382], [0.177, 6.646, 13.194], [4.414, 5.741, 10.748], [6.63, 6.561, 7.014], [2.725, 1.775, 6.905], [2.504, 6.864, 6.612], [7.392, 6.573, 8.458], [3.09, 2.682, 11.729], [2.565, 1.513, 12.762], [7.745, 4.271, 11.531], [6.426, 0.661, 8.586], [5.673, 0.245, 9.918], [1.726, 6.692, 12.573], [10.016, 9.482, 6.575], [9.395, 3.806, 5.511], [9.988, 2.498, 9.663], [8.506, 5.498, 10.74], [5.192, 10.385, 12.495], [0.58, 0.2, 6.392], [8.46, 3.418, 12.675], [1.262, 1.297, 7.395], [8.175, 3.65, 7.824], [7.003, 2.709, 5.585], [7.471, 3.244, 10.308], [1.815, 5.938, 11.143], [0.353, 3.848, 6.235], [1.536, 0.612, 8.824], [5.041, 6.431, 7.302], [4.461, 2.088, 11.137], [3.737, 4.37, 6.465], [2.309, 8.909, 10.808], [5.783, 1.675, 5.894], [3.136, 2.977, 5.9], [2.586, 6.2, 13.808], [4.432, 2.27, 5.167], [0.376, 0.943, 11.46], [7.929, 3.869, 6.237], [3.038, 6.202, 10.07], [0.836, 1.67, 10.056], [6.676, 9.743, 7.851], [6.801, 7.912, 6.109], [5.627, 1.62, 7.528], [6.175, 0.134, 5.452], [2.085, 8.282, 12.322], [0.434, 5.36, 6.852], [0.163, 8.031, 6.159], [10.233, 8.495, 9.324], [1.995, 2.733, 10.502], [6.396, 4.916, 12.166], [0.474, 2.779, 13.574], [0.928, 6.899, 7.065], [2.892, 5.455, 8.642], [7.207, 5.324, 6.127], [4.631, 0.469, 11.106], [-0.279, 6.016, 14.71], [3.08, 7.825, 9.89], [8.805, 5.305, 14.507], [10.236, 2.947, 18.178], [1.467, 0.433, 21.387], [10.212, 8.538, 23.397], [6.685, 6.817, 19.672], [4.39, 6.88, 14.908], [3.215, 1.85, 21.87], [10.2, 1.566, 19.741], [8.611, 4.085, 17.762], [6.716, 0.48, 23.342], [1.454, 7.025, 17.814], [10.213, 7.098, 21.874], [7.292, 3.184, 15.75], [0.924, 9.768, 17.082], [8.506, 5.452, 19.295], [4.963, 8.213, 21.583], [8.387, 9.313, 17.422], [1.348, 10.637, 19.327], [5.034, 1.536, 17.734], [4.964, 9.686, 22.972], [8.475, 5.685, 21.388], [3.214, 0.481, 23.343], [8.461, 8.211, 21.586], [3.308, 2.895, 18.068], [3.303, 1.587, 19.712], [0.694, 4.829, 15.175], [6.71, 8.539, 23.4], [4.964, 2.964, 21.58], [6.715, 5.729, 23.342], [4.964, 4.436, 22.971], [1.5, 5.513, 19.274], [0.799, 0.297, 14.077], [10.217, 5.73, 23.347], [3.214, 5.731, 23.345], [3.215, 8.541, 23.398], [8.475, 0.433, 21.388], [1.466, 5.683, 21.388], [10.216, 0.479, 23.345], [10.166, 8.005, 17.885], [5.02, 9.265, 17.694], [8.464, 2.962, 21.585], [3.21, 6.838, 19.724], [10.214, 6.871, 19.656], [8.472, 6.832, 17.782], [1.463, 8.211, 21.587], [6.767, 9.506, 19.422], [3.311, 8.029, 17.876], [3.212, 7.101, 21.872], [6.712, 7.1, 21.874], [1.464, 9.686, 22.973], [4.865, 6.721, 17.807], [4.04, 4.998, 15.437], [3.233, 4.307, 19.537], [4.969, 0.437, 21.387], [10.216, 3.289, 23.395], [8.464, 9.685, 22.972], [6.712, 3.29, 23.396], [1.467, 2.962, 21.583], [1.466, 4.435, 22.972], [8.399, 10.668, 19.308], [3.216, 3.289, 23.397], [3.03, 9.586, 19.178], [4.98, 5.377, 19.31], [6.713, 1.852, 21.872], [10.257, 4.35, 19.649], [10.162, 9.485, 19.347], [8.467, 4.435, 22.972], [4.972, 10.693, 19.202], [6.701, 1.562, 19.714], [6.762, 2.852, 17.985], [10.215, 1.848, 21.871], [4.965, 5.686, 21.386], [6.782, 4.276, 19.478], [8.523, 1.12, 14.138], [2.763, 2.443, 15.863], [6.777, 5.212, 15.787], [8.421, 1.52, 17.85], [5.012, 4.002, 17.755], [1.336, 1.02, 16.041], [10.259, 2.217, 16.093], [1.473, 4.073, 17.793], [10.133, 7.351, 15.656], [1.525, 1.595, 17.965], [6.836, 0.638, 13.207], [3.209, 10.229, 10.827], [6.616, 7.98, 17.926], [3.276, 8.126, 15.864], [8.392, 10.556, 15.855], [10.813, 8.849, 14.395], [5.059, 7.062, 13.031], [9.082, 3.251, 14.572], [2.536, 4.131, 14.581], [6.273, 7.223, 15.776]]}, "run_times": ["melt and quench of 2 cells with the learned potential PET-MAD, 64 runs (164 atoms): 2,432 to 6,068 s each on 4 vCPUs (AMD EPYC, Intel Xeon).", "r²SCAN relaxation, 117 runs (164 atoms): 139 to 2,108 s each on 16 vCPUs (AMD EPYC, Intel Xeon).", "HSE06 single point, 2 runs (164 atoms): 415 to 482 s each on 16 vCPUs (AMD EPYC)."]}